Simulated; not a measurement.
{"formula": "NaTlAu2Te2", "space_group": "P-3m1", "property": "electric field gradients and quadrupole couplings", "method": {"name": "r²SCAN+rVV10", "program": "dft", "known_error": "These runs use's own PAW data, which differ from the ground state's."}, "notes": ["The gradients are for atoms at rest. Vzz is the tensor's principal value of largest size. A coupling is the size of eQVzz/h, for the isotope's tabulated quadrupole moment Q (Stone, IAEA, INDC(NDS)-0833, 2021).", "Spin–orbit coupling is left out, which can move the gradients at and beside Tl, Au and Te. In our tests it moved some heavy elements' by next to nothing, and Bi's in Bi₂Se₃ by over half.", "We haven't compared a gradient at Tl with measurement, so the known error doesn't cover it."], "caution": "Some of these results are doubtful; see the notes after them.", "structure": {"cell": {"a": 4.666, "c": 8.741}, "sites": [["Na", "1a", 0, 0, 0], ["Tl", "1b", 0, 0, 0.5], ["Au", "2d", "1/3", "2/3", 0.2261], ["Te", "2d", "1/3", "2/3", 0.764]], "relaxed_in": "r²SCAN+rVV10", "starting_structure": "a calculated one from the Open Quantum Materials Database"}, "values": {"sites": {"Na": {"Vzz_1e21_V_per_m2": 0.11, "asymmetry": 0.0, "isotope": "23Na", "quadrupole_coupling_size_MHz": 0.272, "highest_NQR_line_MHz": 0.136}, "Tl": {"Vzz_1e21_V_per_m2": 1.1, "asymmetry": 0.0}, "Au": {"Vzz_1e21_V_per_m2": 34.4, "asymmetry": 0.0, "Vzz_axis": "along c", "isotope": "197Au", "quadrupole_coupling_size_MHz": 455, "highest_NQR_line_MHz": 227}, "Te": {"Vzz_1e21_V_per_m2": -34.8, "asymmetry": 0.0}}}, "ground_state": {"method": "r²SCAN+rVV10", "program": "dft", "energy_above_hull_meV_per_atom": 23, "magnetic_order": "none"}, "notes_on_the_results": {"notes": ["By Löwdin's projections in the DFT code, Au's d orbitals hold 9.78 electrons, and dxy + dx²−y² − (dxz + dyz)/2 − dz² is −0.05, with z along the axis of Vzz. These counts move charge from anions to cations, so they compare only between sites with like neighbours, and to about 0.03 electron. A positive imbalance makes Vzz more positive, but uneven p orbitals, which aren't counted, often outweigh it.", "The gradient at Au is less sure than the known error says. Those of linear gold(I) were 11 to 38% too small, and those of square-planar gold(III) up to 1.9 mm/s off, most of all where the measured one is near zero.", "At Na, Tl and Te, a coarser mesh of k-points may change the gradient by up to a quarter, or by 0.04 × 10²¹ V/m² where it is small.", "The remaining notes are on the crystal's structure and ground state.", "The ground state's bands, in r²SCAN+rVV10, touch or overlap only slightly, and that functional can close a real gap."]}, "run_times": {"this_property": ["r²SCAN+rVV10 single point with electric field gradients (6 atoms, 3,000 k-points): 2.0 min on 4 vCPUs (Intel Xeon).", "r²SCAN+rVV10 single point with electric field gradients on a coarser k-mesh as a check (6 atoms, 1,536 k-points): 67 s on 4 vCPUs (Intel Xeon).", "r²SCAN+rVV10 single point (6 atoms, 648 k-points): 35 s on 4 vCPUs (Intel Xeon).", "Together these used 15 vCPU-minutes."]}}